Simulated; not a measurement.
{"film": "amorphous In–Ga–Zn oxide (In:Ga:Zn = 3:2:1)", "defect": "one H in an oxygen vacancy", "method": "Plane-wave PAW DFT in VASP 6.6.1, with the potentials In_d, Ga_d_GW, Zn, O and H, at 450 eV, in a periodic amorphous cell of about 72 metal atoms, made self-consistent at the one k-point (¼, ¼, ¼). Each run begins with a rough one in PBEsol, which in a charged cell gives a BRMIX warning, as it starts from neutral atoms. Every run is a single point at a structure that r²SCAN relaxed in our DFT code, in a cell that a learned potential had quenched. A defect's structure is a minimum from a search about one site. It needn't be the lowest there, nor its charge the stable one. The cell has one defect for about 100 O, and a uniform background cancels any charge. Its O are matched to the perfect film's by the least movement, which also names any vacant site, and a distance from the defect is from the nearest of that site and its H. r²SCAN and LAK are meta-GGAs, and HSE06 is a screened hybrid. A quadrupole coupling, as NMR sees it, is C_Q = eQV_zz/h, where V_zz is the largest principal value in size of the electric field gradient at the nucleus, with the atoms at rest and no spin. η is that tensor's asymmetry, from 0 to 1, and near 1 the sign of C_Q means little. Q is 2.85783 for ²H, −25.58 for ¹⁷O, 772 for ¹¹⁵In, 107 for ⁷¹Ga and 122 for ⁶⁷Zn, in mb (Pyykkö, Mol. Phys. 116, 1328, 2018), the last good to 8%. The cores are frozen, so their polarisation is left out. The atoms described are any H, any hydroxyl's O, the nearest metal to any H on metal and, where electrons are trapped, the nearby metal or pair of metals whose spheres gain most s electrons in r²SCAN. Beside an H, those must also match the metals that hold the electrons in our DFT code. If that leaves no O or no metal, the most changed one is added, which is that within 4 Å whose 1s level the defect moves most, up or down. In, Ga and Zn count as bonded to O within 2.65, 2.35 and 2.5 Å, and to H within 2.45, 2.2 and 2.25, and H to O within 1.3.", "film's_making": "The film is modelled by 8 cubic, periodic and stoichiometric cells of 174 atoms, with no surface and no hydrogen of their own. A learned potential cooled each from a melt, at 10 K/ps from 1,900 to 700 K, at no pressure. r²SCAN relaxed the cells to zero pressure, though a cube keeps a shear stress of about 1 GPa, and aged them: it put a vacancy (neutral, and +2) or a proton at each O, or a hydride beside each metal atom, relaxed, undid that and relaxed again, and kept any form that was over 0.04 eV lower with no O–O or metal–metal bond. A wider search can still find lower ones. A sputtered or ALD film isn't made so, and its structure may differ.", "known_errors": "Against PySCF's r²SCAN with all electrons in 11 small molecules, the gradients at In, Ga and Zn were on average 10 to 12% too small with the usual potentials, and 2 to 4% with semicore ones, which free the next s and p shells. With either they were about 4% too small at O, and 3% too large at H. In four cells of amorphous InGaZnO₄, semicore potentials raised In's by 10%, Ga's by 9% and Zn's by 4%. No value here is corrected for that. In five defects' cells with the usual potentials, a cutoff of 600 eV or four k-points moved an element's in r²SCAN by under 1% on average. No larger cell was tried, and no second code has repeated a film.", "lab_check": "Against seven measured couplings of Zn, Ga and O in crystalline oxides and hydroxides, r²SCAN's median miss was 20%, which misses our bar of 15%, LAK's 20% and HSE06's 18%. r²SCAN's were 20 to 26% too small at three Ga, 43% at the one Zn, and up to 17% too large at three O. With semicore potentials, which we tried afterwards, its median miss was 18%. We found none at In or H, or in a film.", "series": "Quadrupole couplings: single H atoms in oxygen vacancies in amorphous In–Ga–Zn oxide (In:Ga:Zn = 3:2:1)", "cell": {"name": "cell 4, site 167", "atoms_with_no_defect": "In36 Ga24 Zn12 O102", "side_Å": 13.03, "film's_density_g/cm³": 6.15}, "charge": "+1", "hydrogen_is": "H on metal", "metals_about_the_vacant_site_in_the_perfect_film": "In2GaZn", "atoms_within_4_Å_of_the_defect_or_described_below,_by_their_numbers_in_this_cell,_xyz_in_Å": "the vacant site: 0.04 0.14 0.20; H 173: 0.00 0.00 0.00; In 21: 1.50 0.77 -1.03; In 10: -1.93 -0.21 -0.52; O 94: 1.05 2.46 0.17; Ga 43: 0.61 2.11 1.93; O 156: -1.24 -2.09 1.17; O 112: -1.39 1.25 -2.02; Zn 63: 0.03 -2.82 -0.15; O 159: 1.12 -0.64 -2.54; O 105: -1.39 -1.93 -1.59; O 163: -0.01 0.73 3.01; Zn 60: -0.35 -1.34 2.69; O 160: -3.03 0.53 1.17; O 165: -1.20 2.89 1.50; O 121: 1.94 -2.65 0.43; O 138: 3.41 0.63 -0.24; Zn 69: 0.00 0.96 -3.41; O 154: 2.48 1.74 2.51; O 129: 1.51 -1.62 3.24; O 93: 1.73 2.02 -2.76; In 17: -0.33 3.94 -0.37; In 24: -0.14 -2.28 -3.25", "nuclei": [{"nucleus": "²H of atom 173", "is": "an H on metal", "neighbours_(and_how_many_O_each_metal_has)": "In at 1.98 Å (4 O), In at 2.01 Å (5 O); nearest O at 2.68 and 2.70 Å", "C_Q_MHz": {"r²SCAN": 0.039, "LAK": 0.041, "HSE06": 0.04}, "η": {"r²SCAN": 0.32, "LAK": 0.32, "HSE06": 0.32}}, {"nucleus": "¹⁷O of atom 94", "is": "the most changed O within 4 Å", "neighbours_(and_how_many_O_each_metal_has)": "Ga at 1.85 Å (5 O), In at 2.09 Å (5 O), In at 2.12 Å (4 O)", "from_the_defect_Å": 2.53, "in_the_perfect_film": "Ga at 1.93 Å (5 O), In at 2.11 Å (5 O), In at 2.22 Å (6 O), In at 2.27 Å (5 O)", "moved_from_there_Å": 0.2, "in_the_perfect_film_in_r²SCAN": {"C_Q_MHz": 1.31, "η": 0.63}, "C_Q_MHz": {"r²SCAN": 5.07, "LAK": 4.71, "HSE06": 5.28}, "η": {"r²SCAN": 0.04, "LAK": 0.05, "HSE06": 0.05}}, {"nucleus": "¹¹⁵In of atom 21", "is": "the nearest metal to an H on metal", "neighbours": "O at 2.08, 2.10, 2.12 and 2.15 Å; H at 1.98 Å; nearest metal Zn at 2.82 Å", "from_the_defect_Å": 1.98, "in_the_perfect_film": "O at 2.05, 2.09, 2.11, 2.17 and 2.27 Å; nearest metal Zn at 2.84 Å", "moved_from_there_Å": 0.18, "in_the_perfect_film_in_r²SCAN": {"C_Q_MHz": 151, "η": 0.73}, "C_Q_MHz": {"r²SCAN": -152, "LAK": -150, "HSE06": -162}, "η": {"r²SCAN": 0.6, "LAK": 0.61, "HSE06": 0.56}}], "other_atoms_within_4_Å": {"columns": "the atom (and its neighbours), its distance from the defect in Å, C_Q in MHz in the perfect film in r²SCAN, the same here in r²SCAN, LAK and HSE06, and η here in r²SCAN", "rows": ["In 10 (5 O and 1 H, was 5 O) 2.01 122 -147 -147 -156 0.67", "Ga 43 (5 O) 2.69 -24.1 -18.4 -18.7 -19.2 0.38", "O 156 (InGaZn2, was GaZn2) 2.70 -3.85 -3.04 -2.91 -3.17 0.19", "O 112 (InGaZn) 2.75 4.30 4.59 4.23 4.83 0.10", "Zn 63 (5 O) 2.82 -27.3 28.8 29.5 29.1 0.47", "O 159 (In3Zn) 2.85 -2.60 -2.88 -2.66 -3.06 0.79", "O 105 (In3Zn) 2.86 2.84 3.05 2.78 3.27 0.94", "O 163 (In2GaZn) 2.87 -2.78 -2.26 -2.12 -2.39 0.46", "Zn 60 (4 O) 2.92 32.1 28.3 28.9 28.8 0.62", "O 160 (In3Zn) 3.24 3.29 -3.15 2.97 -3.34 1.00", "O 165 (InGa2Zn) 3.29 -1.22 1.78 1.75 1.77 0.33", "O 121 (GaZn2) 3.31 5.30 5.11 4.71 5.30 0.49", "O 138 (In2Ga) 3.44 3.27 4.03 3.65 4.30 0.45", "Zn 69 (5 O) 3.54 8.6 7.4 7.5 7.3 0.80", "O 154 (In2Ga2) 3.73 2.52 2.14 2.06 2.26 0.71", "O 129 (In2Zn2) 3.81 2.53 2.27 2.15 2.35 0.09", "O 93 (In3Zn) 3.84 5.32 5.31 5.01 5.56 0.03", "In 17 (5 O) 3.86 212 221 217 234 0.40", "In 24 (6 O) 3.97 -135 -182 -180 -190 0.28"]}, "run_times": ["r²SCAN ground state, with core levels and field gradients, in VASP, 2 runs (174 atoms): 548 to 857 s each on 16 vCPUs (AMD EPYC).", "LAK ground state, with core levels and field gradients, in VASP (174 atoms): 767 s on 16 vCPUs (AMD EPYC).", "HSE06 ground state, with core levels and field gradients, in VASP (174 atoms): 2,770 s on 16 vCPUs (AMD EPYC)."]}